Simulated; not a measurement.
{"formula": "BiFe(AsO4)2", "space_group": "I-4m2", "property": "altermagnetism and spin splitting", "method": {"name": "r²SCAN+U (U = 2.5 eV on Fe)", "program": "dft", "known_error": "Its classing of a given order agreed with a second analysis for all 137 antiferromagnets in our tests, so it is as sure as the calculated order and structure."}, "notes": ["The values leave out spin–orbit coupling.", "The remaining notes are on the crystal's structure and ground state.", "In our tests on oxides, the gap in r²SCAN with a U missed measured ones by 0.5 eV on average, and was about as often too wide as too narrow.", "r²SCAN+U can choose the wrong magnetic order, or give one to a crystal that really has none."], "values": {"is_altermagnet": false, "largest_spin_moment_within_a_sphere_μB": 4.19}, "structure": {"cell": {"a": 7.011, "c": 6.182}, "sites": [["Bi", "2a", 0, 0, 0], ["Fe", "2c", 0, 0.5, 0.25], ["As", "2b", 0, 0, 0.5], ["As", "2d", 0, 0.5, 0.75], ["O", "8i", 0.1908, 0, 0.6696], ["O", "8i", 0.3272, 0, 0.0596]], "relaxed_in": "r²SCAN+U (U = 2.5 eV on Fe)", "starting_structure": "a calculated one from the Alexandria database"}, "ground_state": {"method": "r²SCAN+U", "program": "dft", "energy_above_hull_meV_per_atom": 133, "magnetic_order": "antiferromagnetic"}, "notes_on_the_results": {"notes": ["In the calculated order, spins are opposed in half of the Fe–Fe pairs at 5.84 Å and in none at 6.18 Å. The real crystal's pattern can be another.", "It isn't an altermagnet, since a translation takes one spin's atoms to the other's, which makes the two spins' bands the same at every k-point. None of the orders that were searched is one."]}}